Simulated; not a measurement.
{"formula": "NaYbP2S6", "space_group": "P-1", "property": "relaxed structure and ground state", "method": {"name": "r²SCAN+D3", "program": "dft", "in_general": "The crystal is relaxed with density functional theory in a plane-wave PAW code, using r²SCAN+D3, with spin. That is r²SCAN, a meta-GGA functional, with the D3(BJ) correction for dispersion forces. DFT starts from a learned potential's guess (PET-MAD or PET-OMat) where that lies near the starting structure, and from the starting structure too where the guess goes far. A few collinear magnetic orders are tried wherever a moment survives, and the relaxation keeps the starting symmetry unless such an order lowers it. All this is at 0 K, for perfectly ordered crystals, without zero-point energy, spin–orbit coupling or a Hubbard U. D3 adds an attraction between pairs of atoms, whose strength goes by their elements and their numbers of neighbours. It is used with Becke–Johnson damping and without its three-body term. D4 has one, but its pair terms differ too, since they depend on charges and have other fitted numbers. In the binding between layers, chains or molecules, that difference outweighed the triples in about half of 38 crystals that we compared. For some elements the pairs' strength can change abruptly with the number of neighbours, which put steps of up to 75 meV per atom in the energies of their measured crystals as we scaled the cells. Such steps turned up with Cr, Mn, Fe, Co, Ni, Ge, Mo, Tc, Ru, Pd, In, Sn, W, Re, Tl and Pb, though seldom with some of them.", "caveats": ["r²SCAN binds trivalent Yb too weakly, by about 0.6 eV for each Yb atom beyond its usual error, and divalent YbCl₂ by 0.4, in our tests against measurement. It also puts Yb's filled 4f levels too high, which narrows the gap of a compound of divalent Yb or closes it.", "The ground state's runs didn't search the filling of the open d or f shell, so a state of lower energy, perhaps with a gap, may have been missed."]}, "notes": ["r²SCAN binds trivalent Yb too weakly, by about 0.6 eV for each Yb atom beyond its usual error, and divalent YbCl₂ by 0.4, in our tests against measurement. It also puts Yb's filled 4f levels too high, which narrows the gap of a compound of divalent Yb or closes it."], "values": {"volume_Å3_per_atom": 21.76, "density_g_per_cm3": 3.44, "formation_energy_eV_per_atom": -0.999, "band_gap_eV": 0.0, "magnetic_order": "ferromagnetic", "net_spin_moment_μB_per_formula_unit": 0.99, "largest_atomic_spin_moment_μB": 0.69}, "structure": {"cell": {"a": 6.83, "b": 7.039, "c": 9.072, "alpha": 87.47, "beta": 87.66, "gamma": 88.47}, "sites": [["Na", "2i", 0.0358, 0.1036, 0.225], ["Yb", "2i", 0.478, 0.6191, 0.2469], ["P", "2i", 0.1505, 0.5367, 0.5301], ["P", "2i", 0.4331, 0.8892, 0.9353], ["S", "2i", 0.1453, 0.5304, 0.7522], ["S", "2i", 0.2008, 0.7948, 0.0611], ["S", "2i", 0.2006, 0.793, 0.4316], ["S", "2i", 0.3323, 0.3327, 0.4468], ["S", "2i", 0.3535, 0.3181, 0.0635], ["S", "2i", 0.3687, 0.0162, 0.7402]], "relaxed_in": "r²SCAN+D3", "starting_structure": "a measured one from the Crystallography Open Database", "before_relaxation": {"space_group": "P-1", "cell": {"a": 6.824, "b": 7.037, "c": 9.107, "alpha": 87.17, "beta": 87.62, "gamma": 88.3}, "sites": [["Na", "2i", 0.0317, 0.1023, 0.2323], ["Yb", "2i", 0.4727, 0.6186, 0.2441], ["P", "2i", 0.15, 0.536, 0.5269], ["P", "2i", 0.4341, 0.8913, 0.9355], ["S", "2i", 0.153, 0.5268, 0.7489], ["S", "2i", 0.2023, 0.7959, 0.059], ["S", "2i", 0.2029, 0.7916, 0.4293], ["S", "2i", 0.3329, 0.3335, 0.4425], ["S", "2i", 0.3536, 0.3193, 0.0595], ["S", "2i", 0.3762, 0.0191, 0.7402]]}}, "measured": ["Measured at an unlisted temperature: a = 6.824 Å, b = 7.037 Å, c = 9.107 Å, α = 87.17°, β = 87.62° and γ = 88.30° (Goh et al., Journal of Solid State Chemistry 160, 195, 2001; COD 1526108). The relaxed volume is 0.2% smaller. In the measured cell, the relaxed fractional coordinates put every atom within 0.08 Å of its measured place."], "notes_on_the_results": {"notes": ["Relaxed NaYbP₂S₆: space group P-1, 20 atoms in the primitive cell, 21.76 Å³ per atom, 3.44 g/cm³", "Neighbours: Na has 8 S at 2.84 to 3.55 Å [1 more S at 4.15 Å]. Yb has 8 S at 2.75 to 3.15 Å. P1 and P2 have 3 S at 2.01 to 2.03 Å and 1 P at 2.23 Å. S1 and S6 have 1 P at 2.01 Å, 1 Yb at 2.75 to 2.81 Å and 1 Na at 2.84 to 2.91 Å. S2 has 1 P at 2.03 Å, 1 Yb at 2.81 Å and 2 Na at 2.87 and 3.16 Å. S3 has 1 P at 2.01 Å, 1 Yb at 2.77 Å and 2 Na at 3.04 and 3.55 Å. S4 has 1 P at 2.02 Å, 2 Yb at 2.82 and 3.15 Å and 1 Na at 3.40 Å. S5 has 1 P at 2.03 Å, 2 Yb at 2.92 and 3.02 Å and 1 Na at 2.98 Å. The shortest Yb–P distance is 3.36 Å and Na–P 3.57 Å.", "DFT ends in this structure both from the starting structure and from a learned potential's guess.", "Formation energy: −0.999 eV per atom, from bcc Na (space group Im-3m), fcc Yb (space group Fm-3m), black P (space group Cmce; measured enthalpies usually start from red P or else from white P, which lies higher) and orthorhombic S₈ (space group Fddd).", "Magnetism: undecided, since the lowest states are too close to rank with confidence. One has opposed spins and no net moment, and the results here are for another, which is ferromagnetic, with a net moment of 0.99 μB per formula unit (μ₀M = 0.053 T). The moments within atomic spheres, whose radii are about 0.4 of each atom's shortest bond and so grow with it, are Yb 0.69, S3 0.06 μB.", "This is the lowest state found from 17 collinear starts. On the structure relaxed from parallel spins, rougher runs with fewer k-points give the states these energies in meV per Yb, by the share of Yb–Yb pairs that are opposed: parallel, 0; none at 4.84 Å and 2/3 at 6.83 Å, +1.0; half at 4.84 Å and all at 6.83 Å, +1.5; half at 4.84 Å and 2/3 at 6.83 Å, +1.7; all at 4.84 Å and 2/3 at 6.83 Å, +2.0. The list leaves out further states, from +1.8 up.", "Band gap (r²SCAN+D3): none, or under 0.05 eV, as the valence and conduction bands touch or nearly do. The density of states at the Fermi level, averaged over about 0.1 eV, is 0.53 per eV per atom. Its spin polarisation is 76%, in favour of the minority spin. It is on the verge of being a half-metal, and isn't counted as one: the majority spin has a gap of 3.12 eV, with the Fermi level within 0.05 eV of its lower edge."]}, "run_times": {"this_calculation": ["r²SCAN+D3 single point, 23 runs: from 12 s (20 atoms, 72 k-points, light settings) to 8.9 min (40 atoms, 45 k-points, spin-polarised, light settings) on 16 vCPUs, summing to 1.7 h.", "r²SCAN+D3 single point, 3 runs (spin-polarised): from 8.9 min (20 atoms, 200 k-points) to 29 min (40 atoms, 108 k-points) on 32 vCPUs, summing to 49 min.", "r²SCAN+D3 relaxation, 2 runs (20 atoms, spin-polarised): 4.1 min (36 k-points, 5 steps) and 32 min (90 k-points, 10 steps) on 16 vCPUs (Intel Xeon).", "r²SCAN+D3 single point, with its SCF unconverged (40 atoms, 108 k-points, spin-polarised): 21 min on 16 vCPUs (Intel Xeon).", "r²SCAN+D3 single point with band energies, 3 runs (20 atoms, 216 k-points, spin-polarised): from 5.4 min (bands at 274 k-points) to 9.5 min (bands at 15 k-points) on 32 vCPUs, summing to 24 min.", "s-dftd3, D3 dispersion energies at several volumes (20 atoms): 1 s on 4 vCPUs (Intel Xeon).", "Together these used 82 vCPU-hours."]}}